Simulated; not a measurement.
{"title": "SiCl₂ leaving (*Ge)(*Si)SiCl₂, on Si₀.₅Ge₀.₅(100)-(2×1), with one Cl on each dimer atom (after 1 Cl₂)", "sort": "desorption of a product", "process": "chemical etching, by neutral molecules or atoms in a vacuum, with no ions, light or solvent", "equation": "(*Ge)(*Si)SiCl₂ → the surface without it + SiCl₂(g)", "notation": "A star marks an atom that is bound to the rest of the solid, a dot a dangling bond, and (g) one molecule or atom in the gas.", "surface": "Si₀.₅Ge₀.₅(100)-(2×1), with one Cl on each dimer atom. The surface had already been through (*Ge)(*GeCl)(*Si)SiCl + Cl₂(g) → (*Ge)(*Si)SiCl₂ + *GeCl₂. Each earlier step gave the lowest such product that a search found, whatever its barrier.", "series": [{"series": "A surface atom desorbs with its end groups (the atom's end groups: Cl₂; the atom's bonds to the solid: 2; the earlier steps: 1 × Cl₂; what leaves with it: Cl₂)", "what_changes": "the surface and its site", "here": "Si₀.₅Ge₀.₅(100)-(2×1), with one Cl on each dimer atom; site 1; (*Ge)(*Si)SiCl₂"}, {"series": "A surface atom desorbs with its end groups (the surface: Si₀.₅Ge₀.₅(100)-(2×1), with one X on each dimer atom; the site: atom 49, (*Ge)(*Si)SiX₂; the atom's end groups: X₂; the atom's bonds to the solid: 2; the earlier steps: 1 × X₂; what leaves with it: X₂)", "what_changes": "the halogen X", "here": "Cl"}], "method": {"slab": "The slab was cut from the bulk crystal, with 7 atomic layers and an H-capped back. The lowest 2 layers and their H are held. For this record DFT relaxed all but the 32 held atoms of the slab's 82 (Ge₂₈Si₂₈H₁₆Cl₁₀), in a periodic cell of 11.07 by 11.07 Å at 90° (1.22 nm²) that is 27.5 Å high.", "dft": "Plane-wave PAW DFT, with a cutoff of 510 eV (around which the plane waves fade out), a 2×2 mesh of k-points shifted from Γ by 0.5 and 0.5 of a step, Gaussian smearing of 0.01 eV and a dipole correction. Each gas is one molecule in a box, at the same cutoff. Structures were converged on r²SCAN+rVV10's own forces, to 0.03 eV/Å unless a doubt says otherwise, by our optimiser, in which a learned potential only chooses the next point. Each energy is then a single point with a search for lower electronic states, magnetic ones included. The values in HSE06-D3(BJ), rev-vdW-DF2 and RPBE are such single points on r²SCAN+rVV10's structures, and not those methods' own minima or saddles. RPBE has no dispersion term, so can put a state that dispersion binds, as it does a large adsorbed molecule, far too high.", "search": "Paths were searched with the potential PET-MAD (PET-MAD-S 1.6, learned from r²SCAN without spin), with D3(BJ) added. From 2 choices of reacting atoms it relaxed 112 poses with the bonds half made, tried to climb from 17 of them to saddles, and drove the bonds from 10 other starts, and found 5 paths, repeats included. The choices were of these sorts: directly; with its two neighbours drawn together. 3 of the lowest paths were then tried in DFT. The record gives the lowest, preferring those without side reactions. A lower path, or another reaction altogether, may exist. Beside those counts, a second search from 40 new starts, with another learned potential, offered DFT one further path. The lowest product was also sought by a second search, from new starts.", "clusters": "A value “on a cluster” is the slab's in HSE06-D3(BJ), plus the named method's less HSE06-D3(BJ)'s on H18Cl2Ge7Si5, which is cut from each structure around the reacting atoms, with H on its 18 cut bonds. A gas is its own cluster. Those runs are the DFT code's, all-electron and scalar-relativistic, with the functionals in x2c-TZVPPall with added diffuse functions, and with no counterpoise correction. Whatever the cluster leaves out, such as most of a molecule's binding by dispersion, stays the hybrid's. As a test of the cut, the change from r²SCAN+rVV10 to HSE06-D3(BJ) in the reaction energy differs by 0.09 eV between cluster and slab, or 5% of that value.", "zero_point_terms": "They are harmonic, from the vibrations of 11 atoms at and around the reacting bonds, with all the others held."}, "known_errors": ["Against seven measured activation energies of eliminations from silanes, halodisilanes and germanes in the gas, r²SCAN+rVV10 with zero-point terms was off by 0.18 eV on average (8%), and missed our mark on the changes between like reactions (0.28 eV off, or about 100% of their mean size). On those molecules ωB97M-V (7%) and CCSD(T) (5%) met our marks. Taking SiF₂, SiCl₂, GeCl₂ or GeBr₂ out of a whole dimer on a perfect (100) terrace needed about twice the energy that their measured desorption temperatures imply (2.1 eV or 93% more, for an assumed prefactor of 10¹⁴ per second), which missed our mark, so a real face probably loses them by another route.", "In a random 44 steps with a whole barrier, a harder search from another seed moved that by a mean 0.04 eV (3%), and lowered no highest saddle by over 0.05 eV, but in two it found only a barrier 0.3 or 0.5 eV (5 or 48%) higher. Of eight with a partial or stray path, it lowered one by 1.05 eV (75% of those barriers' mean). Of 11 with no barrier, it gave a saddle in one. ", "Energies are electronic ones, extrapolated to no smearing, with no zero-point, thermal or entropy terms and no spin–orbit coupling. They hold for this slab and coverage, and the slab's size wasn't varied for this case.", "A surface that earlier steps prepared may not be in its lowest form. "], "doubts": ["The alloy is one random arrangement, with each layer half Ge and every dimer Si–Ge, whereas Ge gathers at a real face.", "Some of these results are doubtful; see the notes after them."], "reacting_bonds": {"mechanism_searched": "The reacting Si atom and its Cl₂ are drawn away from every atom that holds them.", "site_and_mechanism": "directly", "bonds_to_break": ["Si49–Ge41", "Si49–Si42"]}, "outcome": "No saddle was found. The path rose to a shallow minimum 1.66 eV above its start. So as far as it was followed, the step needs only the rise to the products apart. The rest of the way to the gas wasn't calculated.", "values": [{"quantity": "rise with no saddle", "definition": "The energy of the products apart less that of the surface before the step. r²SCAN+rVV10 found no saddle on the way. The other methods didn't test for one.", "eV": {"r²SCAN+rVV10": 1.94, "HSE06-D3(BJ)": 2.13, "rev-vdW-DF2": 1.46, "RPBE": 0.08, "ωB97M-V on a cluster": 1.98}, "agreement": "The slab's 3 methods with dispersion span 0.67 eV, or 35% of r²SCAN+rVV10's value.", "zero_point_term_to_add_eV": {"r²SCAN+rVV10": -0.09}}, {"quantity": "largest rise", "definition": "Each method's own largest rise from one state to a later one, between the reactants and the products, among the states that it calculated. In r²SCAN+rVV10 it's from the surface before the step to the products apart.", "eV": {"r²SCAN+rVV10": 1.94, "HSE06-D3(BJ)": 2.13, "rev-vdW-DF2": 1.46, "RPBE": 0.29, "ωB97M-V on a cluster": 1.98}, "agreement": "The slab's 3 methods with dispersion span 0.67 eV, or 35% of r²SCAN+rVV10's value.", "zero_point_term_to_add_eV": {"r²SCAN+rVV10": -0.09}}, {"quantity": "reaction energy", "definition": "The energy of the products apart less that of the surface before the step. It's negative where the step releases energy. The surface after is the lowest of 2 relaxed forms.", "eV": {"r²SCAN+rVV10": 1.94, "HSE06-D3(BJ)": 2.13, "rev-vdW-DF2": 1.46, "RPBE": 0.08, "ωB97M-V on a cluster": 1.98}, "agreement": "The slab's 3 methods with dispersion agree on the sign, and span 0.67 eV, or 35% of r²SCAN+rVV10's value. RPBE, without dispersion, has the same sign as r²SCAN+rVV10.", "zero_point_term_to_add_eV": {"r²SCAN+rVV10": -0.09}}, {"quantity": "reaction energy before anything leaves", "definition": "The energy of the path's end less that of the surface before the step.", "eV": {"r²SCAN+rVV10": 1.66, "HSE06-D3(BJ)": 1.73, "rev-vdW-DF2": 1.19, "RPBE": 0.29, "ωB97M-V on a cluster": 1.63}, "agreement": "The slab's 3 methods with dispersion agree on the sign, and span 0.54 eV, or 33% of r²SCAN+rVV10's value. RPBE, without dispersion, has the same sign as r²SCAN+rVV10.", "zero_point_term_to_add_eV": {"r²SCAN+rVV10": -0.08}}, {"quantity": "desorption energy of what leaves", "definition": "The energy of the products apart less that of the path's end. It includes the surface's relaxation afterwards, and no barrier to it was searched for.", "eV": {"r²SCAN+rVV10": 0.28, "HSE06-D3(BJ)": 0.4, "rev-vdW-DF2": 0.27, "RPBE": -0.21, "ωB97M-V on a cluster": 0.35}, "agreement": "The slab's 3 methods with dispersion agree on the sign, and span 0.13 eV, or 46% of r²SCAN+rVV10's value. RPBE, without dispersion, has the opposite sign to r²SCAN+rVV10.", "zero_point_term_to_add_eV": {"r²SCAN+rVV10": -0.01}}], "notes": ["A separate search over sites and conformers found no product of this equation alone that lies more than 0.05 eV below this path's."], "states": {"about": "All of these are r²SCAN+rVV10's, unless a key names another method. An atom's number is its place in the cell, and a bonded neighbour is any atom within about 1.3 times the sum of the covalent radii, which at a saddle can be a mere contact. Energies count from the surface before the step, with any arriving gas far away. Bader's charges are left out where their basins were doubtful, and on a slab with covalent bonds between like atoms, where their signs can mislead. Löwdin's are on another scale, and are too positive by the electrons that their orbitals miss, as their mean shows. A slab's gap and edges are those of the whole thin slab at its k-points, surface states and underside included, so they aren't the material's own. Those points omit Γ, so they can overstate even the slab's gap, and serve only to compare states. Where a molecule has no bound empty level, its LUMO is a state of its box. The dipole is the whole cell's, and is positive where its positive end is on top.", "in_order": [{"state": "the surface before the step", "is": "a minimum", "energy_eV": 0.0, "lengths_Å": {"Si49–Ge41": 2.37, "Si49–Si42": 2.34}, "bonded_neighbours_Å": {"Ge41": "Si49 2.37, Ge33 2.41, Ge36 2.41, Ge56 2.43", "Si42": "Si49 2.34, Si37 2.35, Si34 2.38, Ge50 2.41", "Si49": "Cl73 2.04, Cl81 2.06, Si42 2.34, Ge41 2.37"}, "loewdin_charges_e": {"Ge41": -0.05, "Si42": -0.01, "Si49": 0.67, "mean of all atoms": 0.04}, "gap_eV": {"r²SCAN+rVV10": 1.39, "HSE06-D3(BJ)": 1.81}, "band_edges_from_the_vacuum_eV": {"r²SCAN+rVV10": {"highest_filled": -6.28, "lowest_empty": -4.89}, "HSE06-D3(BJ)": {"highest_filled": -6.56, "lowest_empty": -4.75}}, "dipole_e_Å": -0.89}, {"state": "the path's start", "is": "a minimum", "energy_eV": 0.0, "lengths_Å": {"Si49–Ge41": 2.36, "Si49–Si42": 2.34}}, {"state": "the path's end", "is": "a minimum", "energy_eV": 1.66, "lengths_Å": {"Si49–Ge41": 4.69, "Si49–Si42": 5.04}, "bonded_neighbours_Å": {"Ge41": "Ge36 2.45, Ge33 2.47, Ge56 2.60", "Si42": "Si37 2.37, Si34 2.38, Ge50 2.52", "Si49": "Cl81 2.08, Cl73 2.08"}, "loewdin_charges_e": {"Ge41": 0.03, "Si42": 0.08, "Si49": 0.56, "mean of all atoms": 0.04}, "gap_eV": {"r²SCAN+rVV10": 0.67, "HSE06-D3(BJ)": 1.02}, "dipole_e_Å": -1.07}, {"state": "the surface after the step", "is": "a minimum", "bonded_neighbours_Å": {"Ge41": "Ge36 2.45, Ge33 2.46, Ge56 2.60", "Si42": "Si37 2.37, Si34 2.38, Ge50 2.52"}, "loewdin_charges_e": {"Ge41": 0.03, "Si42": 0.08, "mean of all atoms": 0.04}, "gap_eV": {"r²SCAN+rVV10": 0.67, "HSE06-D3(BJ)": 1.02}, "band_edges_from_the_vacuum_eV": {"r²SCAN+rVV10": {"highest_filled": -6.39, "lowest_empty": -5.72}, "HSE06-D3(BJ)": {"highest_filled": -6.67, "lowest_empty": -5.65}}, "dipole_e_Å": -0.92}, {"state": "the leaving gas", "is": "a molecule of SiCl₂", "bonded_neighbours_Å": {"Si49": "Cl81 2.08, Cl73 2.08"}, "loewdin_charges_e": {"Si49": 0.6, "mean of all atoms": 0.06}, "homo_lumo_gap_eV": {"r²SCAN+rVV10": 3.3, "HSE06-D3(BJ)": 4.12}}]}, "structures": {"about": "Positions in Å of the reacting groups and the atoms that hold them, with the vacuum along +z. The minima and saddles are r²SCAN+rVV10's. The slab is periodic in its plane, so two bonded atoms may be printed a cell apart.", "the path's start": "Ge33 2.67 5.53 12.53; Si34 5.55 8.33 12.61; Ge36 5.54 2.83 12.37; Si37 8.29 5.42 12.47; Ge41 4.13 4.13 13.84; Si42 6.99 6.86 13.80; Si49 5.54 5.56 15.09; Ge50 8.81 7.74 15.12; Ge56 3.22 2.25 15.07; Cl73 4.45 6.83 16.24; Cl81 6.51 4.40 16.49", "the path's end": "Ge33 2.76 5.49 12.58; Si34 5.53 8.29 12.60; Ge36 5.56 2.86 12.39; Si37 8.20 5.50 12.38; Ge41 4.53 4.45 13.94; Si42 6.68 6.60 13.82; Si49 4.88 5.72 18.44; Ge50 8.61 7.62 15.08; Ge56 3.43 2.40 15.11; Cl73 5.32 7.39 19.60; Cl81 5.00 4.20 19.86"}, "notes_on_the_results": {"doubts": ["The layer is crowded, with a Cl of the reacting atom 3.00 Å from another atom's, and the energies include that strain or its relief.", "Another proposed path, which might be lower, came to nothing in DFT. What was to leave only moved into another bond."]}, "run_times": ["search for the lowest product with the learned potential PET-MAD and D3(BJ), 2 runs (82 atoms): 173 to 223 s each on 16 vCPUs (AMD EPYC).", "r²SCAN+rVV10 relaxation, with the learned potential PET-MAD choosing the steps, 9 runs (79 to 82 atoms): 36 to 206 s each on 16 vCPUs (AMD EPYC).", "r²SCAN+rVV10 single point, with a search for lower electronic states, 12 runs (79 to 82 atoms): 72 to 695 s each on 16 vCPUs (AMD EPYC, Intel Xeon).", "r²SCAN+rVV10 relaxation of a molecule in the DFT code, with the learned potential PET-MAD choosing the steps, 2 runs (2 to 3 atoms): 10 to 19 s each on 8 vCPUs (AMD EPYC).", "r²SCAN+rVV10 single point of a molecule in the DFT code, with a search for lower electronic states, 2 runs (2 to 3 atoms): 13 to 19 s each on 8 vCPUs (AMD EPYC).", "relaxations with the learned potential PET-MAD and D3(BJ) (82 atoms): 105 s on 8 vCPUs (AMD EPYC).", "search for the step's paths with the learned potential PET-MAD and D3(BJ) (82 atoms): 1,404 s on 16 vCPUs (AMD EPYC).", "starts for a second search with the learned potential PET-MAD and D3(BJ) (82 atoms): 327 s on 8 vCPUs (AMD EPYC).", "searches for saddles and their ends with a learned potential, and not DFT (82 atoms): 46 s on one shared H100.", "single points on a second search's paths with the learned potential PET-MAD and D3(BJ) (82 atoms): 32 s on 4 vCPUs (AMD EPYC).", "r²SCAN+rVV10 search for saddles and their ends in the DFT code, with the learned potential PET-MAD choosing the steps (82 atoms): 3,729 s on 16 vCPUs (AMD EPYC).", "first guesses at the step's saddles with the learned potential PET-MAD and D3(BJ) (82 atoms): 310 s on 16 vCPUs (AMD EPYC).", "relaxations with a learned potential, and not DFT (79 atoms): 3 s on one shared H100.", "checks of the proposed structures with the learned potential PET-MAD and D3(BJ) (82 atoms): 24 s on 8 vCPUs (AMD EPYC).", "rev-vdW-DF2 single point of a molecule in the DFT code, with a search for lower electronic states (3 atoms): 11 s on 8 vCPUs (AMD EPYC).", "RPBE single point of a molecule in the DFT code, with a search for lower electronic states (3 atoms): 7 s on 8 vCPUs (AMD EPYC).", "HSE06-D3(BJ) single point of a molecule in the DFT code, with a search for lower electronic states (3 atoms): 19 s on 8 vCPUs (Intel Xeon).", "rev-vdW-DF2 single point, with a search for lower electronic states (82 atoms): 63 s on 16 vCPUs (AMD EPYC).", "RPBE single point, with a search for lower electronic states (82 atoms): 52 s on 16 vCPUs (AMD EPYC).", "HSE06-D3(BJ) single point, with a search for lower electronic states (82 atoms): 18 s on one H200.", "rev-vdW-DF2 single points on 2 structures in the DFT code, with a search for lower electronic states (82 atoms): 247 s on 16 vCPUs (Intel Xeon).", "RPBE single points on 2 structures in the DFT code, with a search for lower electronic states (82 atoms): 195 s on 16 vCPUs (Intel Xeon).", "HSE06-D3(BJ) single points on 2 structures in the DFT code, with a search for lower electronic states (82 atoms): 32 s on one H200.", "r²SCAN+rVV10 force constants by finite differences in the DFT code, 3 runs (79 to 82 atoms): 415 to 1,148 s each on 16 vCPUs (AMD EPYC, Intel Xeon).", "r²SCAN+rVV10 force constants by finite differences in the DFT code (3 atoms): 34 s on 8 vCPUs (AMD EPYC).", "single points of a molecule or a capped cluster in HSE06-D3(BJ), ωB97M-V, r²SCAN+rVV10, in a triple-zeta basis, in the DFT code, 2 runs (32 atoms): 31 to 113 s each on 16 vCPUs (AMD EPYC, Intel Xeon).", "single points of a molecule or a capped cluster in HSE06-D3(BJ), ωB97M-V, r²SCAN+rVV10, in a triple-zeta basis, in the DFT code, 2 runs (3 to 29 atoms): 52 to 54 s each on 8 vCPUs (AMD EPYC, Intel Xeon)."]}